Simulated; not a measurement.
{"material": "amorphous SiO₂/largely crystalline HfO₂ with an oxide layer of 75% Be and 25% Ga", "family": "dipole layers between amorphous silica and largely crystalline hafnia", "design": {"dopant": "Ga", "codopant": "Be", "share": 75}, "added_cations_1e14_per_cm2": {"Be": 5.44, "Ga": 1.81}, "method": "Learned potentials made this structure. NEP89 quenched the two films, and PET-MAD relaxed them, and then, with every mass set to 25 u, melted the middle of the stack at 5000 K, held it at 3200 K for 4.5 ps, cooled it to 1400 K in 9 ps and then to 100 K, and relaxed it. r²SCAN at 500 eV (PAW, Γ point, dipole correction) then relaxed it for up to 12 steps, towards 0.12 eV/Å. Atoms tagged 0 stayed where the potentials put them, and those tagged 2 moved as one body. The undoped stacks' and crystalline oxides' values were calculated beforehand in the DFT code, with the same PAW files. A threshold shift is the vacuum step of a blank, which is the same stack with a layer of HfO₂, less this stack's.", "check_against_measurements": "This method missed its check: for six elements, differences between mean shifts were 0.32 V off, where 0.25 was allowed and predicting no change gives 0.44. That supports a large change's direction, and not its size. The other quantities are unchecked. No measured shift was compared for Be. No measured shift was compared for Ga.", "limits": "There is no silicon channel, gate metal or fixed charge, and the layer was put at the interface by hand. The potentials have no explicit long-range electrostatics. PET-MAD's energies favour large dipoles more than r²SCAN's do, so it probably exaggerates differences between layers. The slab's free faces can set its gap. The melt's height is fixed by an assumed volume for each oxide, which the added thickness mostly repeats.", "note": "This is one small glass. Its step scatters from glass to glass by 0.6 to 1.2 V, depending on the layer, so only the mean of many is a prediction. A state's shares are as the DFT code divides it among the atoms, and another division would give other shares.", "zero_of_the_shifts": "The blank only adds HfO₂ to HfO₂, which should shift nothing, yet its vacuum step lies 0.26 ± 0.05 V from that of the stack with no layer, for an unknown cause. So the zero of these shifts is unsure by about that much, and those from the blank were mostly more negative than the measured ones.", "threshold_shift_of_all_cells_V": {"mean": 0.144, "standard_error": 0.078, "cells": 127, "mean_from_the_stack_with_no_layer": 0.412}, "r2SCAN": {"vacuum_step_hafnia_less_silica_eV": -1.873, "slab_gap_eV": 4.321, "highest_filled_state_shares": {"O": 0.94, "Si": 0.0, "Hf": 0.05, "Be": 0.0, "Ga": 0.0}, "lowest_empty_state_shares": {"O": 0.43, "Si": 0.01, "Hf": 0.47, "Be": 0.02, "Ga": 0.08}, "threshold_shift_V": 0.411, "largest_force_left_eV_per_angstrom": 0.036, "dopants": {"Be": {"effective_coordination_number": 3.1, "oxygen_bond_angstrom": 1.583, "share_of_its_oxygens_on_Si": 0.33, "share_of_its_oxygens_on_Hf": 0.78}, "Ga": {"effective_coordination_number": 3.93, "oxygen_bond_angstrom": 1.849, "share_of_its_oxygens_on_Si": 0.5, "share_of_its_oxygens_on_Hf": 0.62}}, "Si_O_Si_bridges": 41, "oxygens_on_one_Si": 14, "O_O_bonds": 0}, "structure_from_the_learned_potentials": {"cell_angstrom": [10.5, 10.5, 28.0], "elements": "O Si O O O O O O O O O O O Si Si Si O O Si Si O O O O Si Si O Si Si O Si O Si O O O O Si O Si Si O O O Si O O O O O Si O O O O O O O Si O Si O Si O O Si Si Si Si O O O Hf O O Hf Hf O O O O O O O O O O O O Hf O O O Hf O Hf O O O O O O Hf O Hf O O Hf Hf Hf O O Hf O O O Hf Hf O O O O Hf O Hf Hf O Hf O Hf O Hf O O Hf Hf O O O Hf O O O Hf O O Be O Be O O O Ga Be O O O Be Be Be Ga", "tags": "01100111000100001100110111110001100100111000001010010110000111100011001111121122222111212221111211212221112211212222112211212122112221122211121211111111111111111", "positions_angstrom": [[9.02, 7.674, 6.124], [9.884, 9.724, 15.786], [0.772, 7.563, 10.697], [6.569, 7.898, 8.734], [5.704, 0.952, 7.775], [0.161, 10.054, 11.958], [4.411, 6.962, 12.95], [2.71, 1.535, 9.945], [7.184, 9.766, 6.186], [5.627, 4.313, 5.558], [6.888, 3.154, 7.442], [1.723, 3.737, 10.878], [9.786, 10.264, 6.083], [10.114, 6.482, 6.462], [3.222, 9.884, 6.404], [6.782, 3.162, 5.814], [0.011, 4.373, 12.719], [9.045, 9.223, 17.124], [4.653, 4.762, 6.823], [9.652, 3.538, 6.098], [5.765, 6.058, 10.498], [10.161, 2.149, 11.105], [3.261, 10.345, 7.956], [5.796, 2.599, 9.832], [3.616, 8.112, 12.064], [2.063, 7.872, 9.76], [1.94, 9.499, 9.823], [0.928, 4.532, 14.075], [9.175, 4.836, 8.72], [6.327, 1.685, 5.324], [5.993, 0.391, 6.252], [6.885, 9.823, 10.43], [0.149, 1.15, 12.324], [0.166, 2.249, 5.957], [3.303, 5.57, 6.399], [0.438, 5.998, 14.731], [5.41, 5.811, 7.789], [2.508, 6.942, 6.816], [6.012, 1.115, 12.06], [5.601, 2.541, 11.438], [7.731, 8.782, 9.458], [2.224, 7.022, 8.408], [3.272, 8.268, 6.324], [9.987, 6.098, 8.054], [8.67, 9.215, 6.614], [1.891, 0.118, 5.783], [8.594, 7.896, 10.436], [4.352, 3.371, 7.66], [6.703, 9.285, 13.121], [10.084, 5.055, 5.652], [0.534, 0.724, 6.486], [9.768, 4.554, 10.184], [1.067, 7.062, 6.104], [1.749, 1.591, 12.455], [6.445, 3.718, 12.136], [8.748, 9.251, 8.236], [8.274, 3.358, 5.242], [9.363, 3.619, 7.682], [5.638, 2.512, 8.249], [4.04, 2.825, 11.782], [6.059, 10.009, 11.831], [4.515, 9.436, 11.826], [0.13, 3.715, 11.226], [4.597, 10.316, 5.684], [0.81, 0.624, 8.116], [6.348, 6.304, 8.989], [2.565, 2.419, 11.305], [0.629, 8.5, 12.034], [2.168, 0.381, 9.005], [7.698, 5.417, 8.984], [9.699, 1.547, 13.518], [3.368, 7.458, 10.617], [8.963, 6.631, 14.376], [9.142, 3.423, 17.118], [7.339, 8.962, 19.05], [2.062, 0.798, 22.325], [2.152, 10.392, 18.638], [9.43, 6.624, 17.851], [3.811, 7.196, 22.756], [3.811, 10.004, 22.697], [7.31, 10.005, 22.705], [7.313, 1.947, 22.756], [3.812, 4.754, 22.702], [7.404, 0.865, 18.081], [7.301, 3.555, 19.168], [3.762, 8.948, 19.101], [9.052, 4.801, 20.749], [2.481, 4.716, 13.708], [9.061, 7.522, 20.941], [9.061, 0.8, 22.327], [5.56, 10.049, 20.744], [6.115, 10.358, 16.238], [7.16, 6.19, 19.14], [5.581, 10.003, 18.319], [0.317, 3.983, 18.998], [2.062, 6.048, 22.329], [7.755, 6.57, 12.672], [5.441, 8.155, 17.365], [9.051, 10.049, 20.743], [0.266, 8.808, 19.1], [7.31, 4.756, 22.71], [5.561, 4.8, 20.748], [5.563, 0.799, 22.329], [1.583, 6.624, 18.076], [5.701, 4.702, 18.593], [3.922, 3.532, 19.168], [3.812, 1.944, 22.755], [0.313, 3.385, 21.229], [0.367, 2.512, 16.883], [2.236, 4.724, 18.638], [2.059, 4.796, 20.747], [0.665, 3.396, 15.156], [3.814, 8.634, 21.226], [2.063, 2.27, 20.938], [5.562, 7.521, 20.944], [2.059, 10.045, 20.742], [3.376, 7.648, 17.432], [8.863, 4.739, 18.589], [0.31, 10.004, 22.695], [0.313, 7.196, 22.755], [5.31, 3.251, 17.039], [8.222, 4.879, 14.651], [0.312, 8.633, 21.225], [0.148, 8.392, 15.27], [7.312, 3.39, 21.232], [9.106, 10.419, 18.723], [7.313, 7.198, 22.758], [3.813, 3.385, 21.229], [2.307, 3.111, 17.376], [6.71, 3.953, 15.548], [0.314, 1.945, 22.754], [9.06, 6.051, 22.332], [5.564, 2.272, 20.943], [7.486, 2.011, 15.344], [7.498, 7.424, 17.626], [5.563, 6.05, 22.333], [9.062, 2.273, 20.941], [0.311, 4.755, 22.7], [2.131, 8.403, 12.756], [6.062, 5.628, 12.375], [3.935, 0.928, 18.198], [2.062, 7.519, 20.94], [3.994, 5.834, 18.131], [7.311, 8.639, 21.229], [5.351, 5.02, 14.387], [2.826, 7.052, 15.489], [1.258, 7.284, 15.182], [9.893, 7.709, 12.773], [8.613, 1.269, 14.484], [0.105, 0.633, 16.086], [8.632, 10.188, 14.815], [7.607, 7.68, 15.463], [6.952, 9.361, 14.903], [0.238, 7.422, 18.3], [6.948, 5.336, 16.971], [0.355, 1.008, 18.605], [2.204, 9.258, 17.094], [7.021, 1.115, 16.556], [3.949, 2.556, 17.805], [8.701, 7.42, 11.787], [3.69, 5.861, 14.356]]}, "structure_after_r2SCAN": {"cell_angstrom": [10.5, 10.5, 28.0], "elements": "O Si O O O O O O O O O O O Si Si Si O O Si Si O O O O Si Si O Si Si O Si O Si O O O O Si O Si Si O O O Si O O O O O Si O O O O O O O Si O Si O Si O O Si Si Si Si O O O Hf O O Hf Hf O O O O O O O O O O O O Hf O O O Hf O Hf O O O O O O Hf O Hf O O Hf Hf Hf O O Hf O O O Hf Hf O O O O Hf O Hf Hf O Hf O Hf O Hf O O Hf Hf O O O Hf O O O Hf O O Be O Be O O O Ga Be O O O Be Be Be Ga", "tags": "01100111000100001100110111110001100100111000001010010110000111100011001111121122222111212221111211212221112211212222112211212122112221122211121211111111111111111", "positions_angstrom": [[9.02, 7.674, 6.124], [10.169, 9.631, 15.771], [0.862, 7.538, 10.724], [6.569, 7.898, 8.734], [5.704, 0.952, 7.775], [0.278, 10.03, 12.002], [4.525, 6.893, 12.921], [2.749, 1.53, 9.929], [7.184, 9.766, 6.186], [5.627, 4.313, 5.558], [6.888, 3.154, 7.442], [1.777, 3.733, 10.848], [9.786, 10.264, 6.083], [10.114, 6.482, 6.462], [3.222, 9.884, 6.404], [6.782, 3.162, 5.814], [0.117, 4.338, 12.723], [9.388, 9.094, 17.126], [4.653, 4.762, 6.823], [9.652, 3.538, 6.098], [5.789, 6.044, 10.501], [10.246, 2.116, 11.118], [3.261, 10.345, 7.956], [5.829, 2.58, 9.826], [3.726, 8.063, 12.063], [2.121, 7.878, 9.76], [1.958, 9.499, 9.826], [1.114, 4.462, 14.032], [9.175, 4.836, 8.72], [6.327, 1.685, 5.324], [5.993, 0.391, 6.252], [6.958, 9.794, 10.463], [0.264, 1.132, 12.338], [0.166, 2.249, 5.957], [3.303, 5.57, 6.399], [0.629, 5.917, 14.716], [5.41, 5.811, 7.789], [2.508, 6.942, 6.816], [6.064, 1.09, 12.068], [5.663, 2.509, 11.428], [7.761, 8.752, 9.462], [2.224, 7.022, 8.408], [3.272, 8.268, 6.324], [9.987, 6.098, 8.054], [8.67, 9.215, 6.614], [1.891, 0.118, 5.783], [8.636, 7.852, 10.42], [4.352, 3.371, 7.66], [6.875, 9.296, 13.157], [10.084, 5.055, 5.652], [0.534, 0.724, 6.486], [9.788, 4.518, 10.181], [1.067, 7.062, 6.104], [1.852, 1.595, 12.448], [6.538, 3.676, 12.109], [8.748, 9.251, 8.236], [8.274, 3.358, 5.242], [9.363, 3.619, 7.682], [5.638, 2.512, 8.249], [4.108, 2.822, 11.766], [6.169, 9.984, 11.878], [4.642, 9.378, 11.903], [0.187, 3.692, 11.21], [4.597, 10.316, 5.684], [0.81, 0.624, 8.116], [6.348, 6.304, 8.989], [2.634, 2.425, 11.282], [0.744, 8.476, 12.061], [2.168, 0.381, 9.005], [7.698, 5.417, 8.984], [9.854, 1.546, 13.552], [3.456, 7.49, 10.586], [9.141, 6.478, 14.307], [9.561, 3.32, 17.15], [7.709, 8.817, 19.067], [2.455, 0.68, 22.345], [2.542, 10.277, 18.658], [9.791, 6.503, 17.86], [4.204, 7.079, 22.777], [4.204, 9.886, 22.718], [7.702, 9.888, 22.725], [7.706, 1.829, 22.776], [4.204, 4.636, 22.723], [7.772, 0.73, 18.117], [7.687, 3.439, 19.178], [4.128, 8.81, 19.118], [9.444, 4.683, 20.769], [2.64, 4.686, 13.583], [9.453, 7.404, 20.962], [9.453, 0.682, 22.348], [5.953, 9.931, 20.764], [6.424, 10.263, 16.294], [7.536, 6.043, 19.123], [5.951, 9.866, 18.35], [0.707, 3.869, 19.054], [2.454, 5.931, 22.35], [7.888, 6.485, 12.64], [5.794, 8.032, 17.38], [9.443, 9.932, 20.764], [0.614, 8.676, 19.118], [7.702, 4.638, 22.731], [5.953, 4.682, 20.768], [5.955, 0.681, 22.349], [1.948, 6.511, 18.131], [6.065, 4.568, 18.602], [4.288, 3.409, 19.194], [4.204, 1.827, 22.775], [0.705, 3.267, 21.25], [0.745, 2.395, 16.851], [2.612, 4.606, 18.66], [2.452, 4.678, 20.767], [0.984, 3.315, 15.128], [4.206, 8.516, 21.247], [2.455, 2.152, 20.958], [5.954, 7.404, 20.964], [2.452, 9.927, 20.762], [3.72, 7.521, 17.43], [9.263, 4.615, 18.619], [0.702, 9.886, 22.715], [0.705, 7.079, 22.775], [5.608, 3.125, 17.056], [8.405, 4.735, 14.594], [0.705, 8.516, 21.246], [0.473, 8.354, 15.227], [7.704, 3.272, 21.252], [9.492, 10.282, 18.73], [7.706, 7.08, 22.778], [4.205, 3.268, 21.249], [2.679, 2.994, 17.381], [6.888, 3.864, 15.517], [0.706, 1.827, 22.774], [9.453, 5.933, 22.353], [5.956, 2.154, 20.964], [7.733, 1.938, 15.416], [7.843, 7.288, 17.625], [5.955, 5.932, 22.354], [9.454, 2.156, 20.962], [0.703, 4.637, 22.721], [2.249, 8.346, 12.77], [6.176, 5.583, 12.344], [4.299, 0.815, 18.241], [2.454, 7.401, 20.96], [4.358, 5.714, 18.146], [7.704, 8.521, 21.25], [5.516, 4.949, 14.378], [3.045, 6.927, 15.508], [1.488, 7.193, 15.161], [9.994, 7.687, 12.776], [8.834, 1.198, 14.554], [0.378, 0.549, 16.069], [8.888, 10.109, 14.843], [7.888, 7.574, 15.446], [7.217, 9.274, 14.927], [0.596, 7.303, 18.306], [7.218, 5.226, 16.935], [0.741, 0.871, 18.589], [2.566, 9.143, 17.117], [7.319, 1.032, 16.622], [4.284, 2.438, 17.825], [8.803, 7.392, 11.777], [3.853, 5.765, 14.322]]}, "run_times": ["melt and quench of 2 cells with the learned potential PET-MAD, 64 runs (161 atoms): 1,880 to 5,848 s each on 4 vCPUs (AMD EPYC, Intel Xeon).", "r²SCAN relaxation, 127 runs (161 atoms): 128 to 845 s each on 16 vCPUs (AMD EPYC, Intel Xeon).", "HSE06 single point, 4 runs (161 atoms): 317 to 617 s each on 16 vCPUs (AMD EPYC)."]}